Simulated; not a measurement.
{"formula": "MgAl2O4", "space_group": "Fd-3m", "property": "a calculation that gave no result", "of": {"calculation": "a search for hops in a learned potential", "settings": {"ion": "O", "by": "interstitial"}}, "method": {"name": "a search for hops in a learned potential, for the crystal as relaxed in r²SCAN", "program": "UPET 0.3.1, and the DFT code"}, "notes": ["The remaining notes are on the crystal's structure and ground state.", "The gap in r²SCAN is typically 20 to 30% too narrow, by our tests."], "structure": {"origin_choice": 2, "cell": {"a": 8.084}, "sites": [["Mg", "8a", 0.125, 0.125, 0.125], ["Al", "16d", 0.5, 0.5, 0.5], ["O", "32e", 0.2636, 0.2636, 0.2636]], "relaxed_in": "r²SCAN", "starting_structure": "a measured one from the Crystallography Open Database"}, "ground_state": {"method": "r²SCAN", "program": "dft", "energy_above_hull_meV_per_atom": 0, "magnetic_order": "none"}, "notes_on_the_results": {"notes": ["No barrier is given for interstitial O, since the search in the learned potential failed to reach the saddle of a hop that may decide the barrier, and a second search, in PET-OMat, gave no sound path either. So DFT had no sound path to calculate. The search ran in the learned potential PET-MAD, in a supercell of 56 atoms that repeats every 8.1 Å, with the crystal's lattice held. The interstitial and its saddles were then relaxed again in a cell of 224 atoms (14.0 Å), whose energies are given. The potential has no notion of charge. The interstitial is at (0.08, 0.02, 0.31), with 1 Al at 1.81 Å, 1 Mg at 1.92 Å and 1 O at 1.46 Å. Energies are counted from the interstitial's lowest form. The lowest hops are one in which 2 atoms move together, by 0.90 and 0.90 Å, with its saddle at 0.06 eV; one in which 2 atoms move together, by 2.07 and 0.90 Å, at 0.69 eV; one in which 2 atoms move together, by 2.50 and 0.90 Å, at 0.69 eV; another in which 2 atoms move together, by 2.50 and 0.90 Å, at 0.69 eV; another in which 2 atoms move together, by 2.50 and 0.90 Å, at 2.24 eV. Of 31 candidate hops, 13 were followed to a saddle, and 8 of those proved to be several hops in a row. As the potential relaxes them, without DFT, the hops that it followed to a saddle cross the crystal in all three directions at 0.69 eV, which is at best an upper limit. That figure doesn't count as a value. Halfway along, and roughly relaxed by the potential in the smaller cell, one hop whose saddle wasn't reached lies at 0.45 eV (though its saddle is probably over 0.52). The search broke down there, so that is no result. Every barrier, place, length and energy here, but the perfect crystal's, comes from structures that the learned potential relaxed and DFT didn't. Fixed settings of the search for hops, unless a run says otherwise: BFGS relaxes the defect's forms to 0.015 eV/Å or for 150 steps, whichever comes first. A band starts with 5 to 9 images between its ends, and has springs of 1 eV/Å² and the improved tangent. FIRE moves it to 0.3 eV/Å or for 25 steps, and then, with its top image climbing and looser limits for the others, to 0.04 eV/Å or for 80 steps. A band that passes a resting place is split there. A top image that hasn't settled is then moved on its own, by BFGS. A hop is given up if its ends relax to other places, if over 0.12 eV/Å is left on its top image, or if an atom jumps over 2.2 Å between images. In a larger cell BFGS relaxes each form and saddle to 0.01 eV/Å or for 110 steps, with a saddle kept from moving along its band. Any band still running 120 minutes into the search is stopped, and so is any relaxation at 180 minutes. Within one search, any second potential only recalculates the energies, with no atom moved, and its figures aren't given here."]}, "run_times": {"this_calculation": ["The learned potential PET-MAD, relaxations and nudged elastic bands for an interstitial's hops (57 atoms, at least 13 paths, minima and saddles relaxed again with 225 atoms): 23 min on 16 vCPUs (AMD EPYC).", "The learned potential PET-OMat, relaxations and nudged elastic bands for an interstitial's hops (57 atoms, at least 13 paths, minima and saddles relaxed again with 225 atoms): 8.2 min on 16 vCPUs (Intel Xeon).", "Together these used 8.2 vCPU-hours."]}}